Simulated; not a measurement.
{"formula": "SnGe7Te8", "space_group": "R3m", "property": "point defect", "of": {"defect": "Ge on Sn's site"}, "method": {"name": "DD-RSH-CAM supercell at one k-point, with the atoms held where r²SCAN+rVV10 left them after a search in PBEsol, and corrected for its size", "program": "VASP 6.6.1, with our DFT code for the band gap and the permittivities, and pydefect 0.10.1 for the correction", "known_error": "This sort of defect wasn't checked systematically, but donors' levels deeper than 0.1 eV were 0.4 eV from measured ones on average, and anion vacancies' 0.2 eV."}, "notes": ["Those differ slightly, which adds to the error of any difference between the runs, and can by itself fail a check.", "An electron that might trap itself beside it wasn't sought. Only the nearest neighbours are listed, so longer bonds may be left out.", "The remaining notes are on the crystal's structure and ground state.", "The ground state's two gaps alone don't show whether spin–orbit coupling has inverted the bands."], "caution": "Some of these results are doubtful; see the notes after them.", "values": {"host_band_gap_eV": 0.41, "stable_charges": [0], "transition_levels": []}, "structure": {"cell": {"a": 8.415, "c": 21.837}, "sites": [["Sn", "3a", 0, 0, 0], ["Ge", "3a", 0, 0, 0.4979], ["Ge", "9b", 0.1672, 0.8328, 0.3267], ["Ge", "9b", 0.1662, 0.8338, 0.8279], ["Te", "3a", 0, 0, 0.2611], ["Te", "3a", 0, 0, 0.7614], ["Te", "9b", 0.1619, 0.8381, 0.5923], ["Te", "9b", 0.1685, 0.8315, 0.0964]], "relaxed_in": "r²SCAN+rVV10", "starting_structure": "an ordered model of a disordered alloy, made by putting other elements into a structure from the Materials Project or the Crystallography Open Database and relaxing it with the learned potential PET-OMat"}, "ground_state": {"method": "r²SCAN+rVV10", "program": "our DFT code", "energy_above_hull_meV_per_atom": 30, "magnetic_order": "none"}, "notes_on_the_results": {"notes": ["Charges from +2 to −2 were calculated, in a supercell of 64 atoms whose images lie 12.1 Å apart. There, at one mean-value k-point, away from Γ, VASP relaxed 13 defect structures with PBEsol, and then, with r²SCAN+rVV10, the best at each charge that the defect held. A relaxation stops, often at its first step in the second functional, once it is predicted to gain under 4 meV more in the first or 8 meV in the second, and that gain is counted. One that runs out of steps may have up to 50 meV left. The size correction (after Kumagai and Oba) uses a static permittivity of 34 to 93 by axis, from our DFT code's perturbation theory with r²SCAN. That functional gives this crystal a direct gap of only 0.38 eV, so the permittivity is a rough one, from a coarse k-mesh that avoids the points of high symmetry.", "VASP then ran DD-RSH-CAM on one of the defect's structures and on the perfect cell, with the atoms held. Those are the states that were stable in r²SCAN or might become so, and the hybrid hasn't tested any other charge. The valence-band top is the perfect cell's highest level, moved by r²SCAN's step from its k-point to the true top, and the gap of 0.4 eV is DD-RSH-CAM's by our DFT code. These values leave out spin–orbit coupling, which narrows the ground state's gap by 0.02 eV. DD-RSH-CAM's share of exact exchange falls from 100% at short range to 3% at long range, which is the inverse of the crystal's electronic permittivity, and is half way between at 0.4 Å.", "The defect is neutral at every Fermi level, with no level found in the gap. No positive state was found to be stable in the gap. No negative state was found to be stable in the gap.", "Counting from the valence-band top, the study from r²SCAN+rVV10's energies, in HSE06's gap of 0.6 eV, has no level in the gap.", "At a charge of 0, it has 6 Te at 2.78 to 3.28 Å, where Sn had 6 Te at 2.98 to 3.23 Å.", "The remaining notes are on the crystal's structure and ground state.", "In r²SCAN+rVV10, a gap as narrow as this crystal's is often half the real one, or less."]}, "run_times": {"this_property": ["Our DFT code, r²SCAN DFPT permittivity and Born charges with their ground state, 2 runs (16 atoms): 4.3 min (25 k-points) and 8.8 min (108 k-points, 384-point k-mesh for the field's response in a reduced basis) on 16 vCPUs (AMD EPYC).", "Our DFT code, r²SCAN DFPT permittivity and Born charges with their ground state (16 atoms, 7×7×7 k-mesh, 7×7×7 k-mesh for the density and further k-points of its own for the field's response): 6.8 min on 16 vCPUs (AMD EPYC).", "Our DFT code, RPA@r²SCAN dielectric matrix at one q-point with its ground state (16 atoms, 1 k-point, 1,862 empty bands, 150 eV screening cutoff): 36 s on 16 vCPUs (AMD EPYC).", "Our DFT code, DD-RSH-CAM single point (16 atoms, 50 k-points): 3.4 min on 16 vCPUs (AMD EPYC).", "Our DFT code, DD-RSH-CAM's screened stand-in single point with band energies (16 atoms, 50 k-points, bands at 3 k-points): 6.2 min on 16 vCPUs (AMD EPYC).", "Our DFT code, r²SCAN single point, 2 runs (16 atoms): 9 s (3×3×3 k-mesh) and 27 s (108 k-points) on 4 vCPUs (Intel Xeon 6975P-C).", "Our DFT code, r²SCAN single point with band energies, 4 runs (16 atoms): from 13 s (4×4×4 k-mesh, bands at 3 k-points) to 1.9 min (4×4×4 k-mesh, bands at 50 k-points) on 4 vCPUs, summing to 3.2 min.", "Our DFT code, HSE06 single point with band energies (16 atoms, 50 k-points, bands at 3 k-points): 4.4 min on 16 vCPUs (AMD EPYC).", "Our DFT code, r²SCAN DFPT Γ-point phonons with their ground state (16 atoms, 25 k-points): 29 min on 16 vCPUs (AMD EPYC).", "pydefect, finite-size charge corrections, 12 runs: 2 to 3 s each on 4 vCPUs (AMD EPYC), summing to 30 s.", "Its runs, timed or not, include those on the perfect crystal, and the semilocal search for the defect's structures."]}}